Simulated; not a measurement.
{"formula": "TbTiGe", "space_group": "I4/mmm", "property": "electric field gradients and quadrupole couplings", "method": {"name": "r²SCAN", "program": "our DFT code", "known_error": "In our tests on 74 crystals, none a known magnet or with a U, 83 quadrupole couplings lay typically 10% from the measured ones, but small ones can be far off, and in four salts with nearly degenerate d orbitals Fe's Mössbauer splittings were mostly 1.6 to 3 times too large."}, "notes": ["The gradients are for atoms at rest. Vzz is the tensor's principal value of largest size. A coupling is the size of eQVzz/h, for the isotope's tabulated quadrupole moment Q (Stone, IAEA, INDC(NDS)-0833, 2021).", "The gradients are those of the magnetic state, whose order, uneven filling of the orbitals or slight distortion can give a site a gradient or an asymmetry that the structure's symmetry forbids. Where it makes a site's atoms differ, the largest is given. An NQR line leaves out the hyperfine field of that order, which would split it.", "In our tests on five metals of lanthanides with 4f in the core, each relaxed in both codes, our DFT code's and VASP's gradients at atoms other than the lanthanide and Pt differed by up to a quarter, and small ones and their asymmetries by more.", "Any hyperfine field from the 4f moments of Tb is left out.", "The remaining notes are on the crystal's structure and ground state.", "Tb is calculated as trivalent, with its 4f electrons held in the core, so their moment and levels are left out. Its PAW file is pslibrary's, regenerated with an added f projector that was set by agreement with VASP.", "r²SCAN can give a metal moments that are too large, or that the real one lacks, and can choose the wrong order."], "caution": "Some of these results are doubtful; see the notes after them.", "values": {"sites": {"Tb": {"Vzz_1e21_V_per_m2": null}, "Ti": {"Vzz_1e21_V_per_m2": 0.13, "asymmetry": 0.44, "Vzz_axis": "at right angles to c", "isotope": "49Ti", "quadrupole_coupling_size_MHz": 0.753, "highest_NQR_line_MHz": 0.158}, "Ge": {"Vzz_1e21_V_per_m2": 0.38, "asymmetry": 0.0, "isotope": "73Ge", "quadrupole_coupling_size_MHz": 1.78, "highest_NQR_line_MHz": 0.296}}}, "structure": {"cell": {"a": 4.062, "c": 15.448}, "sites": [["Tb", "4e", 0, 0, 0.1744], ["Ti", "4c", 0, 0.5, 0], ["Ge", "4e", 0, 0, 0.3779]], "relaxed_in": "r²SCAN", "starting_structure": "a calculated one from the Materials Project"}, "ground_state": {"method": "r²SCAN", "program": "our DFT code", "energy_above_hull_meV_per_atom": 0, "magnetic_order_without_4f_moments": "ferromagnetic"}, "notes_on_the_results": {"notes": ["In 10²¹ V/m², Vzz comes out as −2.23 (asymmetry 0.00) at Tb. That isn't given as a value, since the 4f electrons are frozen as a round shell, which leaves out their own gradient.", "At Ge, a coarser mesh of k-points may change the gradient by up to a quarter, or by 0.04 × 10²¹ V/m² where it is small."]}, "run_times": {"this_property": ["Our DFT code, r²SCAN single point with electric field gradients, 2 runs (6 atoms, spin-polarised): 28 s (1,728 k-points) and 39 s (3,087 k-points) on 16 vCPUs (AMD EPYC)."]}}